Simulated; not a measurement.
{"formula": "AgZr2Se4", "space_group": "Fd-3m", "property": "band gap", "method": {"name": "HSE06, without phonons or spin–orbit coupling", "program": "dft", "known_error": "In our tests HSE06 closed several narrow gaps, of up to 0.3 eV, and an optical one of 0.75 eV. A zero can also be false where the real crystal has a lower symmetry."}, "notes": ["The calculation keeps the crystal's symmetry, so it could miss a gap that needs orbitals or charges to order, or atoms to pair."], "values": {"band_gap_eV": 0.0}, "structure": {"origin_choice": 2, "cell": {"a": 11.163}, "sites": [["Ag", "8a", 0.125, 0.125, 0.125], ["Zr", "16d", 0.5, 0.5, 0.5], ["Se", "32e", 0.2575, 0.2575, 0.2575]], "relaxed_in": "r²SCAN+rVV10", "starting_structure": "a calculated one from the Alexandria database"}, "ground_state": {"method": "r²SCAN+rVV10", "program": "dft", "energy_above_hull_meV_per_atom": 97, "band_gap_eV": 0.0, "magnetic_order": "none"}, "run_times": {"this_property": ["HSE06 single point with band energies (14 atoms, 4×4×4 k-mesh, bands at 1 k-point): 51 s on 16 vCPUs (Intel Xeon).", "HSE06 single point (14 atoms, 4×4×4 k-mesh): 51 s on 16 vCPUs (Intel Xeon).", "Together these used 27 vCPU-minutes."]}}